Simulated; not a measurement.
{"formula": "Na2Co(SeO4)2", "space_group": "P-1", "property": "effective masses", "method": {"name": "r²SCAN+U without spin–orbit coupling or phonons, as the bare bands' conductivity masses, averaged over each edge's carriers at 300 K", "program": "The DFT code and BoltzTraP2 26.3.1"}, "notes": ["A carrier's mass is the harmonic mean over directions.", "The distance to the next band is the least at one k-point, among the states within 0.1 eV of the edge.", "The moments are held in their order, which a real crystal may have lost at 300 K. Another order, even of nearly the same energy, can halve or double a heavy mass.", "Values are capped at 50 mₑ. A heavier mass is only rough, and the interpolation's noise can make it far too light.", "These masses can depend strongly on the U, and with the same U two codes differed by a quarter in one of our tests. Real carriers in such a crystal may hop as small polarons, which are left out.", "The remaining notes are on the crystal's structure and ground state.", "In our tests on oxides, the gap in r²SCAN with a U missed measured ones by 0.5 eV on average, and was about as often too wide as too narrow.", "r²SCAN+U can choose the wrong magnetic order, or give one to a crystal that really has none."], "caution": "Some of these results are doubtful; see the notes after them.", "structure": {"cell": {"a": 4.841, "b": 5.897, "c": 6.972, "alpha": 70.5, "beta": 79.22, "gamma": 72.76}, "sites": [["Na", "2i", 0.275, 0.26, 0.342], ["Co", "1a", 0, 0, 0], ["Se", "2i", 0.3811, 0.3172, 0.7939], ["O", "2i", 0.2516, 0.6013, 0.6568], ["O", "2i", 0.2036, 0.243, 0.0256], ["O", "2i", 0.2779, 0.7046, 0.1786], ["O", "2i", 0.3416, 0.1074, 0.6984]], "relaxed_in": "r²SCAN+U (U = 2.3 eV on Co)", "starting_structure": "a calculated one from the Open Quantum Materials Database"}, "values": {"electron_mass_mₑ": 0.65, "electron_masses_by_direction_mₑ": {"at 7° from a": 0.58, "at 12° from the normal to the ac plane": 0.65, "at 17° from c": 0.74}, "electron_density_of_states_mass_mₑ": 0.62, "effective_density_of_conduction_states_at_300_K_per_cm3": 1.2e+19, "distance_to_the_next_conduction_band_of_its_spin_eV": 0.33, "hole_mass_mₑ": 6.8, "hole_masses_by_direction_mₑ": {"along a": 2.6, "at 4° from [01−1]": 19, "at 15° from [1−1−1]": "over 50"}, "hole_density_of_states_mass_mₑ": 11, "effective_density_of_valence_states_at_300_K_per_cm3": 9.6e+20, "distance_to_the_next_valence_band_of_its_spin_eV": 0.12}, "ground_state": {"method": "r²SCAN+U", "program": "dft", "energy_above_hull_meV_per_atom": 25, "magnetic_order": "antiferromagnetic"}, "notes_on_the_results": {"notes": ["Holes: 2.60 mₑ along a, 18.6 at 4° from [01−1] and 1800 at 15° from [1−1−1], with a harmonic mean of 6.84. Their density-of-states mass, with all bands and valleys, is 11.4 mₑ. At the edge's own wavevector, the next band of its spin lies 0.32 eV lower. Among the states within 0.1 eV of the edge, that vertical distance falls to about 0.12 eV.", "The magnetic cell is twice as large as the crystal's primitive cell. That folds the bands, so the next band can be the same one, brought from another wavevector."], "on_the_method": {"known_error": "We have no test on magnets or on bands as narrow as its holes', whose masses depend strongly on the functional and the U, and whose real carriers often hop as small polarons."}}, "run_times": {"this_property": ["r²SCAN+U single point with band energies, 5 runs (26 atoms, 120 k-points, spin-polarised): from 41 s (bands at 320 k-points) to 97 s (bands at 167 k-points) on 16 vCPUs, summing to 5.0 min.", "BoltzTraP2, band interpolation and Boltzmann transport (26 atoms, 8 bands, 523 irreducible k-points): 7 s on 4 vCPUs (Intel Xeon).", "Together these used 81 vCPU-minutes."]}}